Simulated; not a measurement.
{"formula": "C8H24FeN2Se10Sn4", "space_group": "I-4", "property": "electric field gradients and quadrupole couplings", "method": {"name": "r²SCAN+rVV10", "program": "dft", "known_error": "In our tests on 74 crystals, none a known magnet or with a U, 83 quadrupole couplings lay typically 10% from the measured ones, but small ones can be far off, and in four salts with nearly degenerate d orbitals Fe's Mössbauer splittings were mostly 1.6 to 3 times too large."}, "notes": ["The gradients are for atoms at rest. Vzz is the tensor's principal value of largest size. A coupling is the size of eQVzz/h, for the isotope's tabulated quadrupole moment Q (Stone, IAEA, INDC(NDS)-0833, 2021). A site's number counts its element's sites in the structure's order.", "Spin–orbit coupling is left out, which can move the gradients at and beside Sn. In our tests it moved some heavy elements' by next to nothing, and Bi's in Bi₂Se₃ by over half.", "The gradients are those of the magnetic state, whose order, uneven filling of the orbitals or slight distortion can give a site a gradient or an asymmetry that the structure's symmetry forbids. Where it makes a site's atoms differ, the largest is given. An NQR line leaves out the hyperfine field of that order, which would split it.", "Our tests had no ²H, and no ¹⁴N in a molecule. Where water or a CH₃, NH₃ or NH₄ group turns, a measured coupling is an average, and can be far smaller.", "The remaining notes are on the crystal's structure and ground state.", "Without a U, the gap in r²SCAN+rVV10 of a compound with moments on an open d shell can be several times too narrow.", "r²SCAN+rVV10 can choose the wrong magnetic order, or give one to a crystal that really has none."], "caution": "The crystal's structure or ground state is in some doubt; see the notes after the results.", "structure": {"cell": {"a": 9.816, "c": 15.344}, "sites": [["N", "2a", 0, 0, 0], ["N", "2c", 0, 0.5, 0.25], ["H", "8g", 0.0226, 0.15, 0.0963], ["H", "8g", 0.0556, 0.3624, 0.1519], ["H", "8g", 0.0528, 0.7066, 0.2354], ["H", "8g", 0.0649, 0.1384, 0.9029], ["H", "8g", 0.0943, 0.378, 0.3454], ["H", "8g", 0.1021, 0.8118, 0.0143], ["Fe", "2b", 0, 0, 0.5], ["Sn", "8g", 0.0793, 0.3097, 0.6563], ["C", "8g", 0.0325, 0.6194, 0.1934], ["C", "8g", 0.0593, 0.8906, 0.0562], ["Se", "4f", 0, 0.5, 0.5539], ["Se", "8g", 0.1153, 0.7811, 0.7489], ["Se", "8g", 0.118, 0.8165, 0.4266]], "relaxed_in": "r²SCAN+rVV10", "starting_structure": "a calculated one from the Materials Project"}, "values": {"sites": {"N1": {"Vzz_1e21_V_per_m2": -0.048, "asymmetry": 0.0, "Vzz_axis": "along c", "isotope": "14N", "quadrupole_coupling_size_MHz": 0.024, "highest_NQR_line_MHz": 0.018}, "N2": {"Vzz_1e21_V_per_m2": 0.057, "asymmetry": 0.0, "Vzz_axis": "along c", "isotope": "14N", "quadrupole_coupling_size_MHz": 0.028, "highest_NQR_line_MHz": 0.021}, "H1": {"Vzz_1e21_V_per_m2": 2.73, "asymmetry": 0.1, "isotope": "2H", "quadrupole_coupling_size_MHz": 0.188, "highest_NQR_line_MHz": 0.146}, "H2": {"Vzz_1e21_V_per_m2": 2.63, "asymmetry": 0.1, "isotope": "2H", "quadrupole_coupling_size_MHz": 0.182, "highest_NQR_line_MHz": 0.141}, "H3": {"Vzz_1e21_V_per_m2": 2.67, "asymmetry": 0.09, "isotope": "2H", "quadrupole_coupling_size_MHz": 0.184, "highest_NQR_line_MHz": 0.143}, "H4": {"Vzz_1e21_V_per_m2": 2.66, "asymmetry": 0.1, "isotope": "2H", "quadrupole_coupling_size_MHz": 0.184, "highest_NQR_line_MHz": 0.142}, "H5": {"Vzz_1e21_V_per_m2": 2.66, "asymmetry": 0.09, "isotope": "2H", "quadrupole_coupling_size_MHz": 0.184, "highest_NQR_line_MHz": 0.142}, "H6": {"Vzz_1e21_V_per_m2": 2.69, "asymmetry": 0.1, "isotope": "2H", "quadrupole_coupling_size_MHz": 0.186, "highest_NQR_line_MHz": 0.144}, "Fe": {"Vzz_1e21_V_per_m2": 17.3, "asymmetry": 0.0}, "Sn": {"Vzz_1e21_V_per_m2": -6.96, "asymmetry": 0.29}, "C1": {"Vzz_1e21_V_per_m2": 4.11, "asymmetry": 0.03}, "C2": {"Vzz_1e21_V_per_m2": 4.15, "asymmetry": 0.05}, "Se1": {"Vzz_1e21_V_per_m2": -38.4, "asymmetry": 0.34}, "Se2": {"Vzz_1e21_V_per_m2": -36.1, "asymmetry": 0.31}, "Se3": {"Vzz_1e21_V_per_m2": 35.9, "asymmetry": 0.26}}}, "ground_state": {"method": "r²SCAN+rVV10", "program": "dft", "energy_above_hull_meV_per_atom": 79, "magnetic_order": "ferromagnetic", "kind_of_order_is_decided_in_this_method": false}, "notes_on_the_results": {"notes": ["By Löwdin's projections, N1's p orbital along the axis of Vzz holds 1.22 electrons, and the two across it 1.22 each on average; N2's p orbital along the axis of Vzz holds 1.22 electrons, and the two across it 1.22 each on average. These counts move charge from anions to cations, so they compare only between sites with like neighbours, and to about 0.03 electron. In our tests an imbalance of under 0.2 electron followed the gradient poorly.", "The remaining notes are on the crystal's structure and ground state.", "The magnetic order is undecided, since the lowest states are too close to rank with confidence. The spins lie 9.8 Å or more apart and hardly couple, so they would be paramagnetic at all but the lowest temperatures."]}, "run_times": {"this_property": ["r²SCAN+rVV10 single point with electric field gradients (49 atoms, 4×4×4 k-mesh, spin-polarised): 1.8 min on 16 vCPUs (AMD EPYC).", "r²SCAN+rVV10 single point (49 atoms, 4×4×4 k-mesh, spin-polarised): 2.3 min on 16 vCPUs (AMD EPYC).", "Together these used 67 vCPU-minutes."]}}